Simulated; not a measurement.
{"material": "amorphous In₆₉Zn₂₁W₁₀ oxide", "family": "amorphous oxide semiconductors", "design": {"base": "In", "second": "Zn", "second_percent": 21, "third": "W", "third_percent": 10, "fourth": null, "fourth_percent": 0}, "nominal_atomic_percent": {"In": 27.11, "O": 60.71, "W": 3.93, "Zn": 8.25}, "method": "One cell of this glass, which learned potentials quenched from the melt and DFT then relaxed. One cell's values scatter about the glass's. Springs kept the hot anions from pairing. So fast a quench leaves more disorder than a real glass has, and the composition may really crystallise or unmix. VASP then calculated the cells in r²SCAN+rVV10 at one k-point, without spin. A cell counts as relaxed if no force is over 0.15 eV/Å. A learned potential proposes how the ions follow a strain or a field, and directions in which it slides are pinned. That can leave one cell's modulus a fifth too high. The moduli are Voigt's averages, an upper bound. Neighbours are counted within 1.32 times the cation's usual distance to its three nearest anions, and their means are over the cations. The mean bond length averages each kind of bond's median. The formation energy is from the elements' crystals and molecules, whose runs had their own cutoff and k-meshes, with no correction. The electrons' responses are plain r²SCAN's. ε∞ is from our DFT code, by perturbation theory on a 3×3×3 mesh, with the cells as VASP had relaxed them. The ions' part of κ is VASP's, with Born charges from a finite field at one k-point. The spectrum is VASP's, of independent electrons on a 3×3×3 mesh, with the empty bands raised by HSE06's shift. Tauc's line is fitted where α is 30,000 to 200,000 per cm, and no gap is given where it ends well below the cells' lowest transitions. The index is at 633 nm, from our DFT code's ε∞, with that spectrum's dispersion.", "check_against_measurements": {"summary": "Against measurements on dense films and bulk glasses of oxides and oxynitrides, this method's mean error, and its root-mean-square error in a change, were: density 1% low and 5% (45 cases); Young's modulus 18% low and 21% (29 cases); index 1% high and 3% (34 cases); dielectric constant κ 3% low and 37% (76 cases); Tauc gap 13% low and 23% (31 cases, and 1 with no value). Over amorphous materials of all sorts, they were 1% high and 2% for 50 bond lengths, and 1% high and 13% for 53 coordination numbers. No formation energy or thermal conductivity was compared. Those cases had ε∞ from VASP's finite field at one k-point, so the index and κ with our DFT code's ε∞ haven't been compared with measurements.", "properties": {"density": {"bar": "met", "least_change_taken_as_resolved": "12%"}, "Young's modulus": {"bar": "missed, with an error in a change of 21% (23% among films), against a bar of 11% and 64% for predicting no change", "least_change_taken_as_resolved": "26%"}, "refractive index": {"bar": "missed, with an error in a change of 4.1% among films, against a bar of 3.5% and 19% for predicting no change", "least_change_taken_as_resolved": "7%"}, "dielectric constant κ": {"bar": "missed, with an error in a change of 37% (45% among films), against a bar of 15% and 90% for predicting no change", "least_change_taken_as_resolved": "57%"}, "mean bond length": {"bar": "missed, with an error in a change of 2.7% among films, against a bar of 2% and 22% for predicting no change", "least_change_taken_as_resolved": "4%"}, "mean coordination number": {"bar": "missed, with an error in a change of 13% (15% among films), against a bar of 10% and 69% for predicting no change", "least_change_taken_as_resolved": "17%"}}}, "atoms_in_the_cell": {"In": 28, "O": 63, "W": 4, "Zn": 9}, "density_g_per_cm3": 6.935, "youngs_modulus_gpa": 86.496, "mean_coordination": 5.488, "mean_bond_length_angstrom": 2.095, "formation_energy_ev_per_atom": -1.833, "static_dielectric_constant": 20.588, "refractive_index": 2.179, "tauc_gap_ev": 2.671, "bulk_modulus_gpa": 108.068, "shear_modulus_gpa": 31.646, "electronic_dielectric_constant": 4.494, "hse06_gap_between_levels_at_gamma_ev": 2.46, "failures": [], "structure_from_the_learned_potential": {"cubic_cell_side_angstrom": 11.021, "positions_angstrom": {"In": [[3.011, 5.134, 4.617], [6.964, 8.417, 8.392], [0.179, 2.858, 9.224], [8.167, 3.332, 8.342], [5.071, 5.151, 7.987], [0.866, 10.655, 10.833], [7.953, 6.346, 5.9], [4.038, 7.78, 10.068], [6.783, 9.717, 5.292], [3.961, 8.28, 6.661], [6.532, 1.429, 2.717], [1.455, 7.634, 0.941], [9.211, 0.272, 8.678], [8.965, 1.974, 0.629], [9.674, 8.353, 10.25], [9.101, 1.096, 5.216], [3.236, 0.23, 8.526], [10.945, 6.682, 3.667], [2.991, 2.912, 6.985], [6.214, 3.607, 4.958], [6.846, 9.899, 0.424], [5.93, 2.276, 10.608], [3.657, 10.681, 1.14], [7.307, 6.926, 2.823], [5.991, 1.035, 7.172], [7.343, 5.583, 10.607], [4.207, 5.27, 1.121], [9.454, 9.788, 2.463]], "O": [[2.582, 9.116, 10.966], [5.961, 0.476, 4.6], [10.054, 3.448, 1.684], [7.953, 2.414, 4.056], [10.433, 0.653, 3.343], [8.357, 8.484, 6.559], [4.21, 3.22, 0.543], [10.454, 2.675, 5.639], [1.867, 1.844, 8.39], [8.006, 8.478, 1.491], [2.684, 0.738, 10.613], [7.178, 2.895, 1.215], [5.589, 0.517, 0.909], [10.367, 10.569, 6.239], [3.408, 4.092, 8.729], [7.895, 0.305, 6.861], [3.712, 6.835, 8.213], [7.322, 5.225, 4.251], [6.738, 3.017, 6.857], [1.458, 10.551, 1.924], [0.374, 7.032, 9.478], [2.753, 6.317, 10.969], [9.378, 5.104, 6.849], [6.439, 6.593, 7.311], [4.793, 9.139, 2.036], [6.476, 4.159, 9.349], [5.436, 6.295, 10.8], [1.444, 2.445, 2.681], [8.384, 6.984, 9.377], [0.631, 4.528, 7.712], [4.413, 4.292, 6.042], [1.089, 5.92, 5.197], [1.78, 3.561, 5.442], [5.661, 9.517, 7.07], [2.786, 4.649, 2.588], [0.004, 7.977, 6.641], [7.834, 1.674, 9.758], [10.854, 9.846, 9.144], [3.887, 6.933, 5.053], [8.616, 10.112, 4.387], [10.139, 4.77, 4.259], [10.96, 8.867, 3.955], [3.416, 0.815, 2.871], [0.227, 6.105, 1.692], [9.428, 4.427, 9.844], [10.753, 9.002, 0.872], [10.551, 1.206, 10.522], [3.94, 9.365, 4.709], [1.288, 3.912, 10.657], [9.051, 7.373, 4.37], [5.012, 1.244, 9.008], [8.206, 5.601, 1.477], [8.161, 9.748, 9.668], [5.61, 9.068, 9.939], [8.204, 0.221, 1.578], [1.789, 0.438, 4.882], [3.967, 1.081, 6.552], [2.686, 9.375, 7.935], [6.206, 8.101, 4.161], [5.105, 6.469, 2.634], [9.79, 2.117, 7.935], [2.601, 7.663, 2.763], [5.186, 2.969, 3.364]], "W": [[1.231, 0.767, 3.256], [0.037, 4.315, 5.849], [4.275, 8.03, 3.413], [9.983, 8.963, 5.588]], "Zn": [[9.922, 5.082, 0.629], [1.024, 4.056, 1.64], [10.107, 5.845, 8.548], [8.704, 3.973, 3.079], [1.98, 5.43, 9.333], [3.97, 0.329, 4.706], [2.882, 2.747, 10.201], [3.565, 2.725, 2.421], [1.005, 8.512, 8.264]]}}, "structure_relaxed_by_dft": {"cubic_cell_side_angstrom": 10.992, "positions_angstrom": {"In": [[3.032, 5.1, 4.585], [6.936, 8.394, 8.37], [0.182, 2.844, 9.166], [8.144, 3.321, 8.324], [5.058, 5.095, 7.943], [0.843, 10.636, 10.822], [7.936, 6.358, 5.882], [4.025, 7.75, 10.015], [6.768, 9.702, 5.281], [3.937, 8.227, 6.626], [6.525, 1.447, 2.703], [1.413, 7.564, 0.821], [9.19, 0.252, 8.642], [8.94, 1.977, 0.614], [9.576, 8.34, 10.308], [9.079, 1.11, 5.23], [3.214, 0.196, 8.511], [10.985, 6.728, 3.642], [2.959, 2.865, 6.953], [6.22, 3.607, 4.942], [6.789, 9.885, 0.425], [5.906, 2.271, 10.574], [3.631, 10.648, 1.145], [7.288, 6.909, 2.794], [5.969, 1.034, 7.171], [7.329, 5.544, 10.582], [4.206, 5.253, 1.101], [9.421, 9.775, 2.481]], "O": [[2.558, 9.087, 10.905], [5.963, 0.494, 4.577], [10.042, 3.429, 1.671], [7.944, 2.436, 4.053], [10.388, 0.67, 3.368], [8.322, 8.461, 6.56], [4.209, 3.213, 0.544], [10.419, 2.708, 5.614], [1.816, 1.781, 8.323], [7.994, 8.458, 1.446], [2.666, 0.735, 10.585], [7.16, 2.915, 1.197], [5.555, 0.534, 0.915], [10.324, 10.542, 6.287], [3.432, 4.001, 8.698], [7.855, 0.292, 6.847], [3.679, 6.764, 8.171], [7.322, 5.235, 4.237], [6.712, 3.018, 6.852], [1.452, 10.559, 1.927], [0.33, 7.048, 9.586], [2.764, 6.264, 10.885], [9.378, 5.115, 6.824], [6.413, 6.559, 7.293], [4.81, 9.09, 1.965], [6.441, 4.138, 9.331], [5.453, 6.32, 10.797], [1.424, 2.461, 2.751], [8.357, 6.958, 9.354], [0.658, 4.565, 7.728], [4.409, 4.247, 6.014], [1.126, 5.932, 5.186], [1.771, 3.573, 5.434], [5.62, 9.473, 7.042], [2.781, 4.637, 2.56], [10.978, 7.917, 6.696], [7.803, 1.656, 9.722], [10.789, 9.809, 9.157], [3.904, 6.902, 5.012], [8.615, 10.085, 4.403], [10.146, 4.812, 4.224], [10.99, 8.887, 4.006], [3.402, 0.814, 2.878], [0.236, 6.078, 1.686], [9.395, 4.402, 9.807], [10.715, 8.991, 0.916], [10.515, 1.212, 10.48], [3.905, 9.33, 4.656], [1.285, 3.877, 10.621], [9.07, 7.395, 4.368], [4.988, 1.214, 9.0], [8.213, 5.594, 1.469], [8.105, 9.729, 9.652], [5.565, 9.068, 9.891], [8.17, 0.229, 1.581], [1.788, 0.456, 4.922], [3.963, 1.052, 6.542], [2.669, 9.313, 7.906], [6.2, 8.103, 4.117], [5.091, 6.43, 2.634], [9.749, 2.098, 7.887], [2.587, 7.648, 2.69], [5.192, 3.002, 3.334]], "W": [[1.218, 0.773, 3.292], [0.035, 4.349, 5.816], [4.255, 8.005, 3.365], [9.975, 8.925, 5.613]], "Zn": [[9.929, 5.064, 0.606], [1.033, 4.03, 1.635], [10.1, 5.862, 8.542], [8.702, 3.985, 3.056], [2.015, 5.363, 9.247], [3.965, 0.328, 4.698], [2.878, 2.71, 10.187], [3.559, 2.714, 2.422], [0.987, 8.487, 8.308]]}}, "run_times": ["r²SCAN response to a field in our DFT code, 4 runs (97 to 104 atoms): 32 to 41 s each on one H100."]}